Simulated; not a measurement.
{"formula": "Cu2CdSnS4", "space_group": "I-42m", "property": "point defect", "of": {"defect": "Cd vacancy"}, "method": {"name": "HSE06 supercell at one k-point, with the atoms relaxed from where r²SCAN left them after a search in PBEsol, and corrected for its size", "program": "VASP 6.6.1, with our DFT code for the band gap and the permittivities, our DFT code for the step to the valence-band top and the gap's change on relaxing, and pydefect 0.10.1 for the correction", "known_error": "This sort of defect wasn't checked systematically, but donors' levels deeper than 0.1 eV were 0.3 eV from measured ones on average, and anion vacancies' 0.5 eV; those tests had no relaxation in the hybrid. Any check of this hybrid's levels against measurement, here or in the notes, used r²SCAN's step from the supercell's highest filled level to the valence-band top. None was repeated with the hybrid's own step, which is used here. That step is calculated in our DFT code, and is taken to be the same in VASP."}, "notes": ["Charges from +2 to −2 were calculated, in a supercell of 48 atoms whose images lie 10.4 Å apart. There, at one mean-value k-point, away from Γ, VASP relaxed 15 defect structures with PBEsol, and then, with r²SCAN, the best at each charge that the defect held. A relaxation stops, often at its first step in the second functional, once it is predicted to gain under 4 meV more in the first or 8 meV in the second, and that gain is counted. One that runs out of steps may have up to 50 meV left. The size correction (after Kumagai and Oba) uses a static permittivity of 11.6 to 11.7 by axis, from our DFT code's perturbation theory with r²SCAN. That functional gives this crystal a direct gap of only 0.29 eV, so the permittivity is a rough one, from a coarse k-mesh that avoids the points of high symmetry.", "At a charge of 0 or above, the vacancy's holes can bond the anions around it in many ways. So further starting structures brought those anions together, or moved one towards the empty site. The most promising new structures, if any, were also relaxed in r²SCAN, and count where it finds them clearly lower. A still lower one isn't ruled out.", "Only the nearest neighbours are listed, so longer bonds may be left out.", "The remaining notes are on the crystal's structure and ground state.", "r²SCAN puts Cu's and Ag's filled d levels too high, so such a compound's gap is typically 0.6 to 1.1 eV too narrow, and can close."], "caution": "Some of these results are doubtful; see the notes after them.", "values": {"host_band_gap_eV": 1.21, "stable_charges": [0, -1, -2], "further_charges_may_be_stable": true, "transition_levels": [{"charges": "0/-1", "above_valence_band_eV": null, "below_conduction_band_eV": null}, {"charges": "-1/-2", "above_valence_band_eV": null, "below_conduction_band_eV": null}]}, "structure": {"cell": {"a": 5.582, "c": 10.882}, "sites": [["Cu", "4d", 0, 0.5, 0.25], ["Cd", "2a", 0, 0, 0], ["Sn", "2b", 0, 0, 0.5], ["S", "8i", 0.2416, 0.2416, 0.3603]], "relaxed_in": "r²SCAN", "starting_structure": "a calculated one from the Materials Project"}, "ground_state": {"method": "r²SCAN", "program": "our DFT code", "energy_above_hull_meV_per_atom": 6, "magnetic_order": "none"}, "notes_on_the_results": {"notes": ["VASP then relaxed the perfect cell and three of the defect's structures in HSE06, on the same lattice. The perfect cell's atoms moved by up to 0.04 Å, which gained 0.15 eV, and the defect's structures were given the same moves beforehand. The valence-band top is the perfect cell's highest level, moved by HSE06's own step from its k-point to the true top. The gap of 1.21 eV is HSE06's by our DFT code on r²SCAN's structure, plus the 0.14 eV by which relaxing widened it in the crystal's own cell. These values leave out spin–orbit coupling, which narrows the ground state's gap by 0.03 eV. The step from the perfect cell's highest filled level to the valence-band top is 0.17 eV, by two HSE06 runs in our DFT code: the relaxed perfect supercell at its one k-point, and the crystal's own cell on a k-mesh, with its atoms given that part of the supercell's moves which keeps the crystal's symmetry. Having only one k-point shifts that level, usually downwards through the exact exchange, and counting the step from it cancels that error.", "A carrier is widely spread in the hybrid. In so small a cell its exchange with itself and the size correction then make its level too deep, so that isn't settled. In our tests such acceptors came out 0.15 to 0.35 eV deeper than measured.", "With r²SCAN, VASP also ran the states that are stable or nearly so in a larger supercell, of 128 atoms whose images lie 15.6 Å apart, but at a charge of 0, a carrier that was held in the first cell didn't stay localised there. So they all keep the first cell's energies, of which that state's is less sure than usual.", "As the Fermi level rises through the gap, the defect's charge goes from 0 to −1, then −2. (0/−1) isn't settled: at a charge of 0, a further hole may well be held like the one before it, but this method can't show by how much. (−1/−2) isn't settled, and came out 0.50 eV above the valence-band top and 0.71 eV below the conduction-band bottom. It isn't known whether the defect can turn positive.", "At a charge of −2, its 4 nearest S (at first 2.53 Å away) move about 0.15 Å inwards. At a charge of −1, with one unpaired electron, its 4 nearest S (at first 2.53 Å away) move about 0.15 Å inwards.", "At a charge of 0 it can rearrange, but the best such structure that was found misses being stable by 0.07 eV where it comes nearest: one S atom nearby moves 1.1 Å towards the site, and then has 1 S at 2.08 Å, 1 Cu at 2.35 Å and 1 Sn at 2.52 Å, while one other S atom moves 1.0 Å towards the site.", "The defect's own relaxation in HSE06 gained 0.05 eV at 0, 0.02 eV at −1 and 0.02 eV at −2. At a charge of −1 a carrier has a wide orbital, which in so small a cell gains up to 0.13 eV too much by exchange with itself, so it may be bound that much less.", "These further numbers aren't settled. By HSE06's own states, at 0, −1 and −2, (0/−1) lies 0.01 eV inside the valence band. The energy of so spread a hole depends on the cell. At its one k-point, the perfect crystal's highest filled level lies 0.17 eV below the valence-band top, and the hole gains up to 0.13 eV by exchange with itself.", "The study in r²SCAN has these doubts, which the hybrid hasn't tested. With the Fermi level at the conduction-band bottom, Cu on Cd's site and a distant vacancy of Cu together cost 0.6 eV less, so there this vacancy may turn into such a pair.", "Separate calculations, on this crystal or similar ones, suggest that, at a charge of 0, −1 or −2, the vacancy may have a lower structure than this search found, in which an atom of another element has left its own site for the empty one. So the values that this is estimated to change most aren't given, and others may be off by some tenths of an eV. The other values and notes are for the structures that were found, which may persist behind a barrier that wasn't calculated."]}, "run_times": {"this_property": ["Our DFT code, HSE06 single point with band energies (8 atoms, 5×5×5 k-mesh, bands at 2 k-points): 56 s on 16 vCPUs (AMD EPYC).", "Our DFT code, r²SCAN single point with band energies (8 atoms, 147 k-points, bands at 4 k-points): 10 s on 4 vCPUs (AMD EPYC).", "Our DFT code, r²SCAN DFPT permittivity and Born charges with their ground state (8 atoms, 75 k-points): 9.0 min on 4 vCPUs (AMD EPYC).", "Our DFT code, r²SCAN DFPT Γ-point phonons with their ground state (8 atoms, 75 k-points): 8.0 min on 16 vCPUs (AMD EPYC).", "pydefect, finite-size charge corrections, 18 runs: 2 to 3 s each on 4 vCPUs, summing to 42 s.", "Our DFT code, HSE06 single point of the perfect supercell for the step to the valence-band top (48 atoms, 1 k-point): 1.8 min on 16 vCPUs (Intel Xeon).", "Our DFT code, HSE06 single point with band edges, on the relaxed atoms, for the step to the valence-band top (8 atoms, 125 k-points): 90 s on 16 vCPUs (Intel Xeon).", "Our DFT code, HSE06 single point with band edges for the step to the valence-band top (8 atoms, 125 k-points): 28 s on 16 vCPUs (Intel Xeon).", "Its runs, timed or not, include those on the perfect crystal, and the semilocal search for the defect's structures."]}}